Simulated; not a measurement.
{"formula": "Tl2PtI5", "space_group": "Fmmm", "property": "orbital make-up of the electronic states", "method": {"name": "r²SCAN+rVV10, with Löwdin's projections of the states", "program": "our DFT code", "known_error": "In our tests on 61 crystals, our DFT code and VASP agreed within 0.05 eV on a centre and 1 point on a share nine times in ten, but another choice of orbitals often changes a share by 10 to 60% of itself, and typically moves a centre by 0.1 eV, or by 0.3 for an early metal's d and 0.7 for a metal's p."}, "notes": ["Our DFT code projects the states on free atoms' orbitals, made orthogonal by Löwdin's method, and our own script averages over energy, so counts and shares are approximate.", "A shell's centre is the mean energy of the middle 80% of its filled states, over all its element's atoms, and its marks are the means around their 10% and 90% points. Its count includes its share of the bonds, so a formally empty shell has one too.", "Energies are from the Fermi level, and states are counted down to −12 eV, or −17 for Tl 6s, Tl 6p and I 5p. A shell may have gaps between its marks, so its centre is a mean and needn't be a level. Weight in a distant band can pull a mark far out, and the centre too.", "Densities of states are of both spins, and are converged to about 5%, except beside narrow peaks and in dips. Those at the Fermi level are averaged over about 0.1 eV, so beside a steep edge they take in its tail.", "The rest of the states lies in shells that aren't named, such as most elements' outer s, or in no orbital, as between the atoms. Most metals' empty p shells aren't projected on, so their neighbours' counts and shares take in part of that weight.", "These states are calculated without spin–orbit coupling, which would split I 5p, Pt 5d and Tl 6p."], "caution": "The crystal's structure or ground state is in some doubt; see the notes after the results.", "structure": {"cell": {"a": 5.754, "b": 13.123, "c": 16.613}, "sites": [["Tl", "8i", 0, 0, 0.3098], ["Pt", "4a", 0, 0, 0], ["I", "4b", 0, 0, 0.5], ["I", "16m", 0, 0.1417, 0.1157]], "relaxed_in": "r²SCAN+rVV10", "starting_structure": "a calculated one from the Alexandria database"}, "values": {"filled_shells": {"Tl 6s": {"electrons_per_atom": 1.9, "centre_eV": -5.16, "lower_mark_eV": -6.6, "upper_mark_eV": -1.7}, "Tl 6p": {"electrons_per_atom": 1.0, "centre_eV": null, "lower_mark_eV": null, "upper_mark_eV": -1.5}, "Pt 5d": {"electrons_per_atom": 8.7, "centre_eV": -3.64, "lower_mark_eV": -5.0, "upper_mark_eV": -1.5}, "I 5p": {"electrons_per_atom": 5.1, "centre_eV": -2.55, "lower_mark_eV": -5.1, "upper_mark_eV": -1.1}}, "states_at_the_fermi_level_per_eV_per_atom": 0.063, "mean_states_per_eV_per_atom_in_ranges_from_the_fermi_level": {"−1.5 to 0 eV": 0.69, "−0.3 to 0 eV": 0.065, "0 to 0.3 eV": 0.074, "0 to 1.5 eV": 0.25}, "shares_at_the_fermi_level_percent": {"I 5p": 60, "Pt 5d": 32, "Tl 6p": 1, "Tl 6s": 1, "the rest": 6}, "states_at_the_fermi_level_per_eV_per_atom_of_its_element": {"Tl 6s": 0.002, "Tl 6p": 0.002, "Pt 5d": 0.16, "I 5p": 0.06}}, "ground_state": {"method": "r²SCAN+rVV10", "program": "our DFT code", "energy_above_hull_meV_per_atom": 111, "magnetic_order": "none"}, "notes_on_the_results": {"notes": ["Part of Tl 6p lies far down, among the s bands, which pull its lower mark down to −13.1 eV, and can pull its centre too, which comes out at −4.57 eV, so neither is given as a value.", "Within 1.5 eV of the Fermi level the density of states, per eV and atom and averaged over about 0.1 eV, is highest (1.64) at −1.05 eV. It stays above half of that from −2.63 to −0.88 eV, which reaches beyond those 1.5 eV. Within 1.5 eV of the Fermi level it is lowest (0.000) at the upper end of that range.", "The remaining notes are on the crystal's structure and ground state.", "In our runs, under 1% of the halogen-rich crystals that began from a measured structure were metals without moments. So the real crystal may distort, split its valences or take moments, and have a gap, though HSE06 seldom opened one in such a metal's own structure."]}, "run_times": {"this_property": ["Our DFT code, r²SCAN+rVV10 single point with density of states (8 atoms, 7×7×7 k-mesh, 13×13×13 k-mesh for the density of states): 74 s on 16 vCPUs (Intel Xeon)."]}}